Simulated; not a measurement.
{"formula": "TiPH", "space_group": "P-6m2", "property": "electric field gradients and quadrupole couplings", "method": {"name": "r²SCAN", "program": "dft", "known_error": "In our tests on 74 crystals, 83 quadrupole couplings of various elements lay typically 10% from the measured ones, and within 25% four times in five, though small ones can be far off."}, "notes": ["The gradients are for atoms at rest. Vzz is the tensor's principal value of largest size. A coupling is the size of eQVzz/h, for the isotope's tabulated quadrupole moment Q (Stone, IAEA, INDC(NDS)-0833, 2021).", "Our tests had no ²H."], "caution": "Some of these results are doubtful; see the notes after them.", "values": {"sites": {"Ti": {"Vzz_1e21_V_per_m2": -1.18, "asymmetry": 0.0, "Vzz_axis": "along c", "isotope": "49Ti", "quadrupole_coupling_size_MHz": 7.03, "highest_NQR_line_MHz": 1.51}, "P": {"Vzz_1e21_V_per_m2": 0.48, "asymmetry": 0.0}, "H": {"Vzz_1e21_V_per_m2": -0.7, "asymmetry": 0.0, "isotope": "2H", "quadrupole_coupling_size_MHz": 0.048, "highest_NQR_line_MHz": 0.036}}}, "structure": {"cell": {"a": 3.34, "c": 3.309}, "sites": [["Ti", "1a", 0, 0, 0], ["P", "1d", "1/3", "2/3", 0.5], ["H", "1e", "2/3", "1/3", 0]], "relaxed_in": "r²SCAN", "starting_structure": "a calculated one from the Alexandria database"}, "ground_state": {"method": "r²SCAN", "program": "dft", "energy_above_hull_meV_per_atom": 0, "magnetic_order": "none"}, "notes_on_the_results": {"notes": ["At P and H, a coarser mesh of k-points may change the gradient by up to a quarter, or by 0.04 × 10²¹ V/m² where it is small."]}, "run_times": {"this_property": ["r²SCAN single point with electric field gradients (3 atoms, 37,026 k-points): 12 s on 16 vCPUs (Intel Xeon).", "r²SCAN single point with electric field gradients (3 atoms, 14,400 k-points): 18 s on 4 vCPUs (Intel Xeon).", "Together these used 4.4 vCPU-minutes."]}}